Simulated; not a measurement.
{"step": "CH3CH2CH3* → CH3CH2CH2* + H*", "face": "Al₃Ti(110)", "about": "Part of a network of reactions for the thermal atomic layer deposition of Al3Ti on itself. The slab was cut from the crystal at rev-vdW-DF2's lattice (a = 3.833, c = 8.610 Å), and is 8.1 Å thick, with its lowest 57% of atoms held and Al outermost. In rev-vdW-DF2 it had the lowest surface energy of 23 endings of 9 low-index faces that aren't polar, each in its smallest cell, at chemical potentials midway between those of the film's equilibria with its two neighbouring solids. In rev-vdW-DF2's tests of this slab with Cl, CO and an adatom, a finer k-mesh than the energies' moved an energy of adsorption by up to 0.03 eV (1.9%), a wider cell (where the site was the same) by 0.007 eV (0.5%), and more held layers by 0.07 eV (4.5%), where the percentages are of those energies' mean size.", "method": "Plane-wave PAW DFT in our DFT code. rev-vdW-DF2 made the structures and vibrations, from starts that learned potentials proposed, and r²SCAN+rVV10, optB88-vdW and RPBE are single points on those structures. optB88-vdW is close kin to rev-vdW-DF2, so their agreement shows little, and RPBE has no dispersion, so it binds large fragments too weakly. A star marks what is adsorbed. Each fragment is alone in its cell on a clean face, where a film that grows is crowded and rough. Energies are electronic, with no zero-point energy unless they say so. The slab is Al66Ti18, with its lowest 48 atoms held, in a cell of 1.40 nm² by 25 Å, with a dipole correction. Its k-mesh is 2×2 shifted for structures and 3×3 shifted for energies, which are extrapolated from a Gaussian smearing of 0.2 eV. Each energy had a search for lower electronic states. rev-vdW-DF2's also tested for a magnet, and the other methods have spin only where it found one. Wavenumbers are with the slab held still, so by the reduced mass the stretch of a bond to one of its atoms is too low, by up to about half where that atom is much the lighter. Reactants and products are each at their lowest found, and apart, from runs that aren't among those timed here. Free molecules and solids were relaxed in rev-vdW-DF2 too, in cells and meshes of their own, and each method has one cutoff for them and the slab. Atoms count as bonded within 1.22 times the sum of their covalent radii plus 0.1 Å, and hollows of different stacking aren't told apart.", "search": "The learned potential PET-MAD began 18 scans and 40 guesses with the bonds half made, and refined the lowest, which it also tried at 24 other places. Another learned potential climbed from 32 copies of the lowest tops. DFT tried 4 of the lowest paths, and a lower one may exist. Moves between sites and conformers are taken to be faster than the step. One calculator jumped between all these structures, which is the likely cause of any warning on its trajectory's energy.", "known_errors": ["Against 15 barriers of small molecules on Ru, Rh, Ir and NiAl, derived from measurements (three are those of functionals that match molecular beams, one of them RPBE), the mean absolute error was 0.41 eV (46% of the mean size) in rev-vdW-DF2, 0.50 (55%) in r²SCAN+rVV10, 0.35 (39%) in optB88-vdW and 0.16 (18%) in RPBE. On average rev-vdW-DF2 put the 7 from the gas 0.56 eV (77%) too low, the 5 splittings on the surface 0.29 eV (31%) too low and the 3 recombinations 0.28 eV (22%) too high. In rev-vdW-DF2, 29 differences between them of over 0.2 eV (0.87 on average) were 58% off, and 86% had the right sign. So rev-vdW-DF2 missed our pass mark (0.2 eV and 25%, with differences under 50% off and 85% right in sign). RPBE met it. Trends between faces are barely tested. No measured case had a halogen, a precursor or a large ligand, or was on Mo or a silicide.", "A random 162 steps were searched again on PET-MAD alone, about three times as hard and from another seed. In rev-vdW-DF2 its top was over 0.1 eV lower (about 14% of a typical barrier) in 24, and that much higher in 11. Only 10 of the lower ones were converged saddles that lead to the products, and those were at most 0.5 eV lower.", "As a test of the program alone, VASP made r²SCAN+rVV10 single points on the same structures for 1099 steps of smaller fragments without spin. Its barriers differed from our DFT code's by a mean 0.004 eV (0.6% of their mean size), and by at most 0.03."], "outcome": "The top is a saddle that was converged on DFT's forces, with a negative curvature along its mode. DFT relaxations from its two sides gave the structures before and after it. Those could stop at 0.05 eV/Å, so either may be a shelf and no true minimum.", "top_above_the_reactants_eV": {"rev-vdW-DF2": 1.65, "r²SCAN+rVV10": 1.68, "optB88-vdW": 1.69, "RPBE": 1.9, "range": "0.25 eV, 14% of their mean size (0.04 eV without RPBE)"}, "top_above_the_free_molecule_eV": {"rev-vdW-DF2": 1.37, "r²SCAN+rVV10": 1.42, "optB88-vdW": 1.35, "RPBE": 2.01, "range": "0.66 eV, 43% of their mean size (0.07 eV without RPBE)", "signs": "agree"}, "reaction_energy_eV": {"rev-vdW-DF2": 0.53, "r²SCAN+rVV10": 0.58, "optB88-vdW": 0.53, "RPBE": 0.83, "range": "0.30 eV, 49% of their mean size (0.05 eV without RPBE)", "signs": "agree"}, "rates": {"about": "By transition-state theory, at kT/h over the highest in free energy of the top and the two sides, with no tunnelling, diffusion or count of equivalent paths. Where two fragments meet, a constant is per site, and is to be multiplied by both coverages. The adsorbate's atoms vibrate harmonically on a rigid slab, with imaginary modes and those under 50 cm⁻¹ raised to that, which understates the entropy of what is loosely bound.", "°C": [200, 300, 400], "forward": {"rev-vdW-DF2_zero_point_change_to_the_top_eV": -0.18, "rev-vdW-DF2_prefactor_over_the_top_at_300_°C_per_s": "3.3e+11", "log10_rate_constant_per_s": {"rev-vdW-DF2": [-4.1, -1.3, 0.6], "r²SCAN+rVV10": [-4.5, -1.6, 0.3], "optB88-vdW": [-4.6, -1.7, 0.3], "RPBE": [-6.8, -3.6, -1.3], "range": [2.7, 2.3, 1.9], "range_without_RPBE": [0.5, 0.4, 0.3]}}, "backward": {"rev-vdW-DF2_zero_point_change_to_the_top_eV": -0.04, "rev-vdW-DF2_prefactor_over_the_top_at_300_°C_per_s": "1.0e+13", "log10_rate_constant_per_s": {"rev-vdW-DF2": [1.6, 3.6, 5.1], "r²SCAN+rVV10": [1.7, 3.7, 5.1], "optB88-vdW": [1.0, 3.2, 4.7], "RPBE": [2.0, 4.0, 5.4], "range": [1.0, 0.8, 0.7], "range_without_RPBE": [0.7, 0.5, 0.4]}}, "from_the_gas": {"about": "Of an ideal gas that is trapped at every collision, and then either leaves or takes this step, on 15 sites a nm².", "collisions_per_site_and_s_at_10_Pa": [12000.0, 11000.0, 10000.0], "log10_chance_per_collision": {"rev-vdW-DF2": [-16.5, -14.1, -12.3], "r²SCAN+rVV10": [-17.0, -14.4, -12.6], "optB88-vdW": [-16.3, -13.9, -12.2], "RPBE": [-23.3, -19.7, -17.1], "range": [7.0, 5.8, 4.9], "range_without_RPBE": [0.7, 0.5, 0.4]}}}, "in_rev-vdW-DF2": {"apart": {"CH3CH2CH3*": "no bond to the slab", "CH3CH2CH2*": "C to 1 Al", "H*": "H to 2 Al and 1 Ti"}, "along_the_path": {"before": {"eV_against_the_top_on_the_structures_mesh": -1.62, "parting_C8–H10_Å": 1.1, "bonded": "no bond to the slab"}, "top": {"eV_against_the_top_on_the_structures_mesh": 0.0, "parting_C8–H10_Å": 1.65, "bonded": "C to 1 Al; H to 2 Al"}, "after": {"eV_against_the_top_on_the_structures_mesh": -1.25, "parting_C8–H10_Å": 2.74, "bonded": "C to 1 Al; H to 2 Al and 1 Ti"}}, "at_the_top": {"bonds_to_the_slab_Å": {"C8–Al(s)": [2.23], "H10–Al(s)": [1.74, 1.99]}, "own_bonds_Å": {"C1–C5": 1.53, "C5–C8": 1.52}, "bader_charge_e": -0.95, "bader_charges_e": {"C1": 0.02, "C5": 0.06, "C8": -0.41}, "work_function_eV": {"clean": 4.3, "with_it": 4.08}, "largest_move_of_a_slab_atom_Å": 0.17, "wavenumbers_cm-1": "1212i 33 51 92 132 162 241 330 379 543 653 778 855 929 999 1042 1101 1155 1243 1310 1352 1365 1425 1442 1444 1468 2889 2908 2918 2925 2951 2980 3004", "structure_Å": "C1 0.00 0.00 3.14; H2 -0.11 0.91 3.75; H3 0.32 0.31 2.13; H4 0.81 -0.60 3.58; C5 -1.31 -0.79 3.08; H6 -1.63 -1.02 4.11; H7 -2.10 -0.17 2.63; C8 -1.18 -2.10 2.30; H9 -2.10 -2.70 2.28; H10 -0.07 -2.27 1.10; H11 -0.41 -2.75 2.76; Al(s) -1.38 -1.69 0.13; Al(s) 1.46 -1.73 -0.05"}}, "notes": ["In RPBE the reactant lies above the free molecule at this structure, so that method's rates here mean little.", "No barrier was sought between the gas and its adsorbed state."], "run_times": ["a search for a fragment's poses with the learned potential PET-MAD (95 atoms): 636 s on 16 vCPUs (AMD EPYC).", "a search for a step's saddles with the learned potential PET-MAD (95 atoms): 2,276 s on 16 vCPUs (Intel Xeon).", "rev-vdW-DF2 search for a saddle and its ends in our DFT code, with the learned potential PET-MAD choosing the steps, 2 runs (95 atoms): 634 to 993 s each on 16 vCPUs (Intel Xeon).", "rev-vdW-DF2 relaxation of a slab in our DFT code (84 atoms): 22 s on 16 vCPUs (AMD EPYC).", "rev-vdW-DF2 single point on a slab in our DFT code, with a search for lower electronic states, 3 runs (84 to 95 atoms): 16 to 228 s each on 16 vCPUs (AMD EPYC).", "r²SCAN+rVV10 single point on a slab in our DFT code, with a search for lower electronic states, 2 runs (84 to 95 atoms): 87 to 203 s each on 16 vCPUs (AMD EPYC).", "optB88-vdW single point on a slab in our DFT code, with a search for lower electronic states, 2 runs (84 to 95 atoms): 23 to 46 s each on 16 vCPUs (AMD EPYC).", "RPBE single point on a slab in our DFT code, with a search for lower electronic states, 2 runs (84 to 95 atoms): 21 to 27 s each on 16 vCPUs (AMD EPYC).", "searches for saddles and their ends with a learned potential, and not DFT (95 atoms): 21 s on one shared H100.", "rev-vdW-DF2 force constants of an adsorbate by finite differences in our DFT code, 2 runs (95 atoms): 696 to 1,642 s each on 16 vCPUs (Intel Xeon)."]}